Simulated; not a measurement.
{"formula": "InSb2Se", "space_group": "C2/m", "property": "Seebeck coefficient against doping and temperature", "of": {"carriers": "holes"}, "method": {"name": "Boltzmann equation at a constant relaxation time, on r²SCAN's bands with spin–orbit coupling and without rVV10", "program": "The DFT code and BoltzTraP2 26.3.1", "known_error": "In our tests on six undoped semimetals at 300 K, it had the wrong sign in four, and missed the measured coefficients by 9 to 177 μV/K. In later tests with the DFT code on ScAs and WSi₂, whose bands overlap by over 1 eV, it had the right signs, and missed their small coefficients by up to 7 μV/K. In our tests on 18 doped crystals with gaps under 1 eV in r²SCAN, it missed 76 measured coefficients by 24 μV/K in the median, and nine in ten by under 100. Our checks add no k-points between the lines that a note describes, so a value can occasionally be off by several times what they show, above all where many bands cross near an edge, as in a supercell."}, "notes": ["Each mass is that of one parabolic band with as many holes and the same conductivity or Seebeck coefficient. Those are of the holes alone, and count the undoped crystal's own among them.", "The values without an axis are for grains of all orientations side by side. In so low a symmetry the axes are the conductivity's principal ones, which are found anew at each doping and temperature.", "While one sign of carrier conducts, the coefficient depends on how the relaxation time changes with energy, and not on its length. The second set of values has scattering in proportion to the density of states, which in doped crystals missed measurements by more, nearly always falling short, and sometimes had the wrong sign. Among undoped semimetals it had the measured sign in CoSi, NbP, NbAs, TaAs and ScAs, but on r²SCAN's bands not in Fe₂VAl.", "The highest power factor is sought among the dopings of 10¹⁷ to 10²¹ per cm³ that give the coefficient the carriers' own sign, and leave the Fermi level within 0.5 eV of the overlap.", "Doping only moves the Fermi level in the static crystal's bands, which is crude at 10²¹ per cm³. Phonon drag and polarons are left out, and whether the crystal can be so doped or so heated isn't calculated."], "caution": "Some of these results are doubtful; see the notes after them.", "structure": {"cell": {"a": 14.189, "b": 4.156, "c": 9.958, "beta": 121.7}, "sites": [["In", "4i", 0.1272, 0, 0.3783], ["Sb", "4i", 0.1038, 0, 0.8518], ["Sb", "4i", 0.3851, 0, 0.9432], ["Se", "4i", 0.3334, 0, 0.4295]], "relaxed_in": "r²SCAN+rVV10", "starting_structure": "a calculated one from the Alexandria database"}, "values": {"net_doping_per_cm3": [1e+18, 1e+19, 1e+20, 1e+21], "seebeck_coefficient_microvolt_per_K": {"300 K": [33, 92, 86, 20], "600 K": [19, 43, 125, 37], "900 K": [16, 27, 102, 53]}, "seebeck_coefficient_with_scattering_by_density_of_states_microvolt_per_K": {"300 K": [-38, -8, 48, -6], "600 K": [-3, 4, 59, 0], "900 K": [27, 30, 58, 10]}, "seebeck_coefficient_by_axis_microvolt_per_K": {"best conducting": {"300 K": [52, 108, 84, 16], "600 K": [37, 60, 125, 30], "900 K": [27, 37, 104, 43]}, "second": {"300 K": [-48, 63, 80, 27], "600 K": [-39, -11, 144, 53], "900 K": [-8, 5, 111, 80]}, "third": {"300 K": [14, 17, 110, 26], "600 K": [-12, 8, 103, 48], "900 K": [-14, -5, 70, 70]}}, "conductivity_over_relaxation_time_1e18_per_ohm_m_s": {"300 K": [1.5, 1.7, 7.3, 51], "600 K": [3.9, 4.0, 7.5, 50], "900 K": [7.4, 7.5, 9.4, 48]}, "conductivity_over_relaxation_time_by_axis_1e18_per_ohm_m_s": {"best conducting": {"300 K": [3.3, 3.9, 17, 110], "600 K": [8.5, 8.8, 17, 100], "900 K": [16, 16, 21, 98]}, "second": {"300 K": [0.63, 0.65, 2.4, 33], "600 K": [1.7, 1.7, 2.8, 32], "900 K": [3.5, 3.5, 4.2, 32]}, "third": {"300 K": [0.6, 0.6, 2.2, 13], "600 K": [1.5, 1.5, 2.4, 13], "900 K": [2.6, 2.6, 3.0, 13]}}, "undoped_seebeck_coefficient_microvolt_per_K": {"300 K": 25, "600 K": 17, "900 K": 15}, "undoped_seebeck_coefficient_with_scattering_by_density_of_states_microvolt_per_K": {"300 K": -41, "600 K": -4, "900 K": 26}, "undoped_seebeck_coefficient_by_axis_microvolt_per_K": {"best conducting": {"300 K": 44, "600 K": 34, "900 K": 25}, "second": {"300 K": -55, "600 K": -42, "900 K": -10}, "third": {"300 K": 8, "600 K": -14, "900 K": -15}}, "undoped_conductivity_over_relaxation_time_1e18_per_ohm_m_s": {"300 K": 1.5, "600 K": 3.9, "900 K": 7.4}, "undoped_conductivity_over_relaxation_time_by_axis_1e18_per_ohm_m_s": {"best conducting": {"300 K": 3.3, "600 K": 8.5, "900 K": 16}, "second": {"300 K": 0.64, "600 K": 1.7, "900 K": 3.5}, "third": {"300 K": 0.6, "600 K": 1.5, "900 K": 2.6}}, "undoped_carriers_of_each_sign_per_cm3": {"300 K": 8.8e+18, "600 K": 2.8e+19, "900 K": 6.5e+19}, "fermi_level_below_the_valence_band_top_eV": {"300 K": [-0.01, 0.0, 0.09, 0.46], "600 K": [-0.02, -0.01, 0.08, 0.44], "900 K": [-0.01, 0.0, 0.06, 0.43]}, "conductivity_mass_in_electron_masses": {"300 K": [0.35, 0.35, 0.39, 0.55], "600 K": [0.4, 0.4, 0.42, 0.57], "900 K": [0.44, 0.44, 0.46, 0.59]}, "seebeck_mass_in_electron_masses": {"300 K": [0.71, 0.71, 0.67, 0.65], "600 K": [0.69, 0.69, 0.7, 0.62], "900 K": [0.7, 0.7, 0.7, 0.6]}, "highest_power_factor_over_relaxation_time_1e10_W_per_m_K2_s": {"300 K": 5.7, "600 K": 14, "900 K": 22}, "doping_at_that_power_factor_per_cm3": {"300 K": 7e+19, "600 K": 2e+20, "900 K": 4e+20}, "seebeck_coefficient_at_that_power_factor_microvolt_per_K": {"300 K": 104, "600 K": 101, "900 K": 102}, "overlap_of_these_bands_eV": 0.01}, "ground_state": {"method": "r²SCAN+rVV10", "program": "dft", "energy_above_hull_meV_per_atom": 63, "magnetic_order": "none"}, "notes_on_the_results": {"notes": ["The undoped crystal's own electrons and holes change the coefficient by 10 μV/K or more up to 10¹⁹ per cm³ at 300 K, up to 10²⁰ at 600 K and up to 10²⁰ at 900 K, and the second set's often at heavier doping and lower temperature too. Those values hang on the overlap, and on giving electrons and holes the same relaxation time. r²SCAN can close a real gap. HSE06 gives these bands a gap of 0.17 eV.", "The bands have an overlap of 0.01 eV, against a gap or overlap of under 0.05 eV without spin–orbit coupling. A narrow gap or an overlap can change much with the method, and these results with it.", "Within 0.3 eV of their top, the valence bands have maxima at a point near k = (0.01, 0.07, 0.49) (2 valleys). Here k is in the reciprocal axes of the conventional cell. Valleys with a barrier of under 15 meV between them count as one. Where two bands cross, the interpolation can make the crossing look like a valley.", "The sums count the calculated bands' states within 1.2 eV of the band edges, with BoltzTraP2's limit on the Fermi function's argument (fd._FD_XMAX) set to 60. For the second set, our script finds the mean squared velocity at each energy in bins of 0.005 meV, on up to eight randomly shifted k-meshes.", "BoltzTraP2 interpolated the bands from 3,065 k-points that symmetry leaves distinct, and misses further points near the edges by about 1 meV. The crystal's lattice planes lie up to 8.5 Å apart, so each k-point near a band edge was put on a line of 16 across the zone, at right angles to those planes. As a check, the sums were repeated with lines of half as many, and with a Fourier series that is smoother from one line to the next, and on a coarser mesh of the interpolated bands, each time with other random shifts. That changes the given tables of Seebeck coefficients and conductivities by 1% or less, with a coefficient's size taken as at least 86 μV/K and at most 500.", "If the real crystal has a gap, even HSE06 may leave it too narrow or closed, since the structure was relaxed without one, which can move the bonds that set it.", "The undoped values hang on the overlap, and the coefficient above all on the assumption that electrons and holes have the same relaxation time. At 300 and 600 K the two sets disagree even in its sign, so the bands alone don't settle it.", "The remaining notes are on the crystal's structure and ground state.", "The crystal's relaxation moved far from the starting structure.", "The crystal's relaxation began in space group P-1 with 8 atoms in the primitive cell, and ended within 0.03 Å of the higher symmetry of space group C2/m.", "The ground state's bands, in r²SCAN+rVV10, touch or overlap only slightly, and that functional can close a real gap."]}, "run_times": {"this_property": ["r²SCAN single point (8 atoms, 48 k-points): 10 s on 4 vCPUs (AMD EPYC).", "r²SCAN single point (8 atoms, 420 k-points): 15 s on 16 vCPUs (AMD EPYC).", "r²SCAN single point with band energies (8 atoms, 108 k-points, bands at 288 k-points): 17 s on 16 vCPUs (AMD EPYC).", "r²SCAN single point with band energies, 2 runs (8 atoms, 108 k-points): 16 s (bands at 15 k-points) and 20 s (bands at 29 k-points) on 4 vCPUs (AMD EPYC).", "r²SCAN+SOC single point with band energies, 3 runs (8 atoms, 84 k-points): from 26 s (bands at 82 k-points) to 57 s (bands at 270 k-points) on 16 vCPUs (AMD EPYC), summing to 2.1 min.", "r²SCAN+SOC single point with band energies, 10 runs (8 atoms, 84 k-points): from 45 s to 3.4 min (both of those: bands at 246 k-points) on 16 vCPUs (Intel Xeon), summing to 17 min.", "BoltzTraP2, band interpolation and Boltzmann transport, 4 runs (8 atoms, 6 bands): from 24 s (1,541 irreducible k-points) to 83 s (3,065 irreducible k-points) on 4 vCPUs (Intel Xeon), summing to 3.8 min.", "BoltzTraP2, band interpolation and search for valleys (8 atoms, 6 bands, 612 irreducible k-points): 4 s on 4 vCPUs (AMD EPYC).", "Together these used 5.5 vCPU-hours."]}}